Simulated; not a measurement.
{"formula": "La3FeBi", "space_group": "P6_3/mmc", "property": "a calculation that gave no result", "of": {"calculation": "a calculation of field gradients", "settings": {"element": "Bi", "spin_orbit": false}}, "method": {"name": "a calculation of field gradients, for the crystal as relaxed in r²SCAN+rVV10", "program": "dft"}, "notes": ["The remaining notes are on the crystal's structure and ground state.", "r²SCAN puts the magnetic metals Cr, Fe and Co too low in energy beside many of their compounds, so one that has been made can seem unstable, most of all where that element is among its competing phases."], "caution": "The crystal's structure or ground state is in some doubt; see the notes after the results.", "structure": {"cell": {"a": 7.438, "c": 5.942}, "sites": [["La", "6h", 0.8263, 0.6526, 0.25], ["Fe", "2a", 0, 0, 0], ["Bi", "2c", "1/3", "2/3", 0.25]], "relaxed_in": "r²SCAN+rVV10", "starting_structure": "a calculated one from the Alexandria database"}, "ground_state": {"method": "r²SCAN+rVV10", "program": "dft", "energy_above_hull_meV_per_atom": 172, "magnetic_order": "antiferromagnetic", "kind_of_order_is_decided_in_this_method": false}, "notes_on_the_results": {"notes": ["The electrons settled in another state when they were calculated again.", "The remaining notes are on the crystal's structure and ground state.", "Another structure of this formula, one from OQMD in space group R3m, lies 38 meV per atom below the crystal.", "The magnetic order is undecided, since the lowest states are too close to rank with confidence. DFT often gives a metal weak moments that the real one lacks, so this one's may not be real."]}, "run_times": {"this_calculation": ["r²SCAN+rVV10 single point with electric field gradients, 3 runs (20 atoms, spin-polarised, 800 eV cutoff): from 8.5 min (245 k-points) to 29 min (486 k-points) on 16 vCPUs (Intel Xeon), summing to 52 min."]}}